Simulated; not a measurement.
{"formula": "Nb6SnSb", "space_group": "Pm-3", "property": "electric field gradients and quadrupole couplings", "method": {"name": "r²SCAN", "program": "dft", "known_error": "In our tests on 74 crystals, 83 quadrupole couplings of various elements lay typically 10% from the measured ones, and within 25% four times in five, though small ones can be far off."}, "notes": ["The gradients are for atoms at rest. Vzz is the tensor's principal value of largest size. A coupling is the size of eQVzz/h, for the isotope's tabulated quadrupole moment Q (Stone, IAEA, INDC(NDS)-0833, 2021).", "Spin–orbit coupling is left out, which can move the gradients at and beside Sn and Sb. In our tests it moved some heavy elements' by next to nothing, and Bi's in Bi₂Se₃ by over half."], "values": {"sites": {"Nb": {"Vzz_1e21_V_per_m2": 3.7, "asymmetry": 0.48, "Vzz_axis": "along ⟨100⟩ (towards a neighbouring Nb)", "isotope": "93Nb", "quadrupole_coupling_size_MHz": 28.6, "highest_NQR_line_MHz": 4.68}, "Sn": {"Vzz_1e21_V_per_m2": 0.0}, "Sb": {"Vzz_1e21_V_per_m2": 0.0}}}, "structure": {"cell": {"a": 5.293}, "sites": [["Nb", "6f", 0.253, 0, 0.5], ["Sn", "1a", 0, 0, 0], ["Sb", "1b", 0.5, 0.5, 0.5]], "relaxed_in": "r²SCAN", "starting_structure": "a calculated one, made by putting other elements into a structure from the Materials Project or the Crystallography Open Database and relaxing it with the learned potential PET-OMat"}, "ground_state": {"method": "r²SCAN", "program": "dft", "energy_above_hull_meV_per_atom": 0, "magnetic_order": "none"}, "notes_on_the_results": {"notes": ["By Löwdin's projections, Nb's d orbitals hold 4.41 electrons, and dxy + dx²−y² − (dxz + dyz)/2 − dz² is −0.03, with z along the axis of Vzz. These counts move charge from anions to cations, so they compare only between sites with like neighbours, and to about 0.03 electron. A positive imbalance makes Vzz more positive, but uneven p orbitals, which aren't counted, often outweigh it."]}, "run_times": {"this_property": ["r²SCAN single point with electric field gradients (8 atoms, 2,662 k-points): 8 s on 16 vCPUs (AMD EPYC).", "r²SCAN single point with electric field gradients (8 atoms, 1,372 k-points): 15 s on 4 vCPUs (AMD EPYC).", "r²SCAN single point (8 atoms, 686 k-points): 13 s on 4 vCPUs (AMD EPYC).", "Together these used 4.0 vCPU-minutes."]}}